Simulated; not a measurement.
{"series": "On CuCl₂(001), one Cu atom takes one CH₃ after another", "what_changes": "their number", "about": "These values are gathered from the members' own records, and the series may have further members that aren't given here. A pair of members is compared in the methods that have both. The methods disagree on it if two put it in opposite orders, each by more than any stated margin, and it's otherwise too close to tell if one is within that margin. Signs are counted likewise. A percentage is null where the mean size is within the margin. Agreement between methods doesn't show that they're right.", "quantities": [{"quantity": "the energy to take up the last ligand from its acid, in eV", "methods_and_checks": ["A model of a step in thermal atomic layer etching. Materials and reagents are varied systematically, so this pair needn't be a known or workable etch. Each value is the energy of its equation's right side less the left, so a large positive one is a very unfavourable step. What isn't in square brackets is a gas. Each gas is the one written molecule, though some would condense or form dimers, as those of Al and Ga do strongly. Plane-wave PAW DFT, with no zero-point terms. Learned potentials proposed the structures, r²SCAN+rVV10 converged them, and any other method is a single point on those. RPBE has no dispersion term, so can put a state that dispersion binds, as it does a large adsorbed molecule, far too high. This sort missed our check against the temperatures at which chlorosilanes and TiCl₄ begin to etch fluoride powders, which tests only an order. Over 17 cases, the energy of an atom's whole removal from one flat face in r²SCAN+rVV10 put 28 of 38 like pairs (74%) in the measured order, where the mark was 75% and chance gives 50%. Those cases rest on seven slabs, and no other ligand or sort of surface was tested. With two or more ligands on the atom, one search alone can miss a far lower form. "], "members": [{"member": "1", "note": "[surface] + CH₄ → [Cu with 1 CH₃] + HCl. On the surface the Cu ion changes its valence. In the surface with 1 CH₃ on its Cu atom and 1 Cl fewer, the gap has all but closed in r²SCAN+rVV10, and the methods can differ much over that. By a learned potential, the surface with 1 CH₃ on its Cu atom and 1 Cl fewer is metastable by about 0.6 eV. RPBE and rev-vdW-DF2 are less sure here. Its own record lists a doubt.", "r²SCAN+rVV10": 1.77, "HSE06-D3(BJ)": 2.26, "rev-vdW-DF2": 1.19, "RPBE": 1.31}, {"member": "2", "note": "[Cu with 1 CH₃] + CH₄ → [Cu with 2 CH₃] + HCl. On the surface the Cu ion changes its valence. In the surface with 1 CH₃ on its Cu atom and 1 Cl fewer, the gap has all but closed in r²SCAN+rVV10, and the methods can differ much over that. In the surface with 2 CH₃ on its Cu atom and 2 Cl fewer, the gap has all but closed in r²SCAN+rVV10, and the methods can differ much over that. By a learned potential, the surface with 2 CH₃ on its Cu atom and 2 Cl fewer is metastable by about 1.9 eV. HSE06-D3(BJ), RPBE and rev-vdW-DF2 are less sure here. Its own record lists a doubt.", "r²SCAN+rVV10": 1.46, "HSE06-D3(BJ)": 1.6, "rev-vdW-DF2": 1.32, "RPBE": 1.23}], "agreement": {"margin": 0.03, "all methods but RPBE": {"on_each_member's_sign": {"agree": 2, "disagree": 0}, "on_each_pair's_order": {"agree": 0, "disagree": 1}}, "all methods": {"on_each_member's_sign": {"agree": 2, "disagree": 0}, "on_each_pair's_order": {"agree": 0, "disagree": 1}}, "HSE06-D3(BJ) against r²SCAN+rVV10": {"on_each_member's_sign": {"agree": 2, "disagree": 0}, "on_each_pair's_order": {"agree": 1, "disagree": 0}, "mean_difference": 0.315, "mean_absolute_difference_as_percent_of_the_mean_size": 19.5, "mean_absolute_difference_in_changes_between_members_as_percent_of_their_mean_size": 112.9}, "rev-vdW-DF2 against r²SCAN+rVV10": {"on_each_member's_sign": {"agree": 2, "disagree": 0}, "on_each_pair's_order": {"agree": 0, "disagree": 1}, "mean_difference": -0.36, "mean_absolute_difference_as_percent_of_the_mean_size": 22.3, "mean_absolute_difference_in_changes_between_members_as_percent_of_their_mean_size": 141.9}, "RPBE against r²SCAN+rVV10": {"on_each_member's_sign": {"agree": 2, "disagree": 0}, "on_each_pair's_order": {"agree": 1, "disagree": 0}, "mean_difference": -0.345, "mean_absolute_difference_as_percent_of_the_mean_size": 21.4, "mean_absolute_difference_in_changes_between_members_as_percent_of_their_mean_size": 74.2}}}, {"quantity": "the energy for the atom to leave with its ligands, in eV", "methods_and_checks": ["A model of a step in thermal atomic layer etching. Materials and reagents are varied systematically, so this pair needn't be a known or workable etch. Each value is the energy of its equation's right side less the left, so a large positive one is a very unfavourable step. What isn't in square brackets is a gas. Each gas is the one written molecule, though some would condense or form dimers, as those of Al and Ga do strongly. Plane-wave PAW DFT, with no zero-point terms. Learned potentials proposed the structures, r²SCAN+rVV10 converged them, and any other method is a single point on those. RPBE has no dispersion term, so can put a state that dispersion binds, as it does a large adsorbed molecule, far too high. This sort missed our check against the temperatures at which chlorosilanes and TiCl₄ begin to etch fluoride powders, which tests only an order. Over 17 cases, the energy of an atom's whole removal from one flat face in r²SCAN+rVV10 put 28 of 38 like pairs (74%) in the measured order, where the mark was 75% and chance gives 50%. Those cases rest on seven slabs, and no other ligand or sort of surface was tested. With two or more ligands on the atom, one search alone can miss a far lower form. "], "members": [{"member": "1", "note": "[Cu with 1 CH₃] → [vacancy] + CuCl(CH₃). On the surface the Cu ion changes its valence. In the surface with 1 CH₃ on its Cu atom and 1 Cl fewer, the gap has all but closed in r²SCAN+rVV10, and the methods can differ much over that. By a learned potential, the surface with 1 CH₃ on its Cu atom and 1 Cl fewer is metastable by about 0.6 eV. HSE06-D3(BJ), RPBE and rev-vdW-DF2 are less sure here. Its own record lists a doubt.", "r²SCAN+rVV10": 3.29, "HSE06-D3(BJ)": 2.88, "rev-vdW-DF2": 3.01, "RPBE": 1.36}, {"member": "2", "note": "[Cu with 2 CH₃] → [vacancy] + Cu(CH₃)₂. On the surface the Cu ion changes its valence. In the surface with 2 CH₃ on its Cu atom and 2 Cl fewer, the gap has all but closed in r²SCAN+rVV10, and the methods can differ much over that. By a learned potential, the surface with 2 CH₃ on its Cu atom and 2 Cl fewer is metastable by about 1.9 eV. HSE06-D3(BJ), RPBE and rev-vdW-DF2 are less sure here. Its own record lists a doubt.", "r²SCAN+rVV10": 3.47, "HSE06-D3(BJ)": 2.93, "rev-vdW-DF2": 3.19, "RPBE": 1.65}], "agreement": {"margin": 0.03, "all methods but RPBE": {"on_each_member's_sign": {"agree": 2, "disagree": 0}, "on_each_pair's_order": {"agree": 1, "disagree": 0}}, "all methods": {"on_each_member's_sign": {"agree": 2, "disagree": 0}, "on_each_pair's_order": {"agree": 1, "disagree": 0}}, "HSE06-D3(BJ) against r²SCAN+rVV10": {"on_each_member's_sign": {"agree": 2, "disagree": 0}, "on_each_pair's_order": {"agree": 1, "disagree": 0}, "mean_difference": -0.475, "mean_absolute_difference_as_percent_of_the_mean_size": 14.1, "mean_absolute_difference_in_changes_between_members_as_percent_of_their_mean_size": 72.2}, "rev-vdW-DF2 against r²SCAN+rVV10": {"on_each_member's_sign": {"agree": 2, "disagree": 0}, "on_each_pair's_order": {"agree": 1, "disagree": 0}, "mean_difference": -0.28, "mean_absolute_difference_as_percent_of_the_mean_size": 8.3, "mean_absolute_difference_in_changes_between_members_as_percent_of_their_mean_size": 0.0}, "RPBE against r²SCAN+rVV10": {"on_each_member's_sign": {"agree": 2, "disagree": 0}, "on_each_pair's_order": {"agree": 1, "disagree": 0}, "mean_difference": -1.88, "mean_absolute_difference_as_percent_of_the_mean_size": 55.5, "mean_absolute_difference_in_changes_between_members_as_percent_of_their_mean_size": 61.1}}}, {"quantity": "the energy of the whole removal from this site, in eV", "methods_and_checks": ["A model of a step in thermal atomic layer etching. Materials and reagents are varied systematically, so this pair needn't be a known or workable etch. Each value is the energy of its equation's right side less the left, so a large positive one is a very unfavourable step. What isn't in square brackets is a gas. Each gas is the one written molecule, though some would condense or form dimers, as those of Al and Ga do strongly. Plane-wave PAW DFT, with no zero-point terms. Learned potentials proposed the structures, r²SCAN+rVV10 converged them, and any other method is a single point on those. RPBE has no dispersion term, so can put a state that dispersion binds, as it does a large adsorbed molecule, far too high. This sort missed our check against the temperatures at which chlorosilanes and TiCl₄ begin to etch fluoride powders, which tests only an order. Over 17 cases, the energy of an atom's whole removal from one flat face in r²SCAN+rVV10 put 28 of 38 like pairs (74%) in the measured order, where the mark was 75% and chance gives 50%. Those cases rest on seven slabs, and no other ligand or sort of surface was tested. With two or more ligands on the atom, one search alone can miss a far lower form. "], "members": [{"member": "1", "note": "[surface] + CH₄ → [vacancy] + CuCl(CH₃) + HCl. HSE06-D3(BJ), RPBE and rev-vdW-DF2 are less sure here. Its own record lists a doubt.", "r²SCAN+rVV10": 5.06, "HSE06-D3(BJ)": 5.14, "rev-vdW-DF2": 4.21, "RPBE": 2.68}, {"member": "2", "note": "[surface] + 2 CH₄ → [vacancy] + Cu(CH₃)₂ + 2 HCl. HSE06-D3(BJ), RPBE and rev-vdW-DF2 are less sure here. Its own record lists a doubt.", "r²SCAN+rVV10": 6.7, "HSE06-D3(BJ)": 6.8, "rev-vdW-DF2": 5.7, "RPBE": 4.19}], "agreement": {"margin": 0.03, "all methods but RPBE": {"on_each_member's_sign": {"agree": 2, "disagree": 0}, "on_each_pair's_order": {"agree": 1, "disagree": 0}}, "all methods": {"on_each_member's_sign": {"agree": 2, "disagree": 0}, "on_each_pair's_order": {"agree": 1, "disagree": 0}}, "HSE06-D3(BJ) against r²SCAN+rVV10": {"on_each_member's_sign": {"agree": 2, "disagree": 0}, "on_each_pair's_order": {"agree": 1, "disagree": 0}, "mean_difference": 0.09, "mean_absolute_difference_as_percent_of_the_mean_size": 1.5, "mean_absolute_difference_in_changes_between_members_as_percent_of_their_mean_size": 1.2}, "rev-vdW-DF2 against r²SCAN+rVV10": {"on_each_member's_sign": {"agree": 2, "disagree": 0}, "on_each_pair's_order": {"agree": 1, "disagree": 0}, "mean_difference": -0.925, "mean_absolute_difference_as_percent_of_the_mean_size": 15.7, "mean_absolute_difference_in_changes_between_members_as_percent_of_their_mean_size": 9.1}, "RPBE against r²SCAN+rVV10": {"on_each_member's_sign": {"agree": 2, "disagree": 0}, "on_each_pair's_order": {"agree": 1, "disagree": 0}, "mean_difference": -2.44, "mean_absolute_difference_as_percent_of_the_mean_size": 41.6, "mean_absolute_difference_in_changes_between_members_as_percent_of_their_mean_size": 7.9}}}, {"quantity": "the energy of the whole removal from the bulk crystal, in eV", "methods_and_checks": ["A model of a step in thermal atomic layer etching. Materials and reagents are varied systematically, so this pair needn't be a known or workable etch. Each value is the energy of its equation's right side less the left, so a large positive one is a very unfavourable step. What isn't in square brackets is a gas. Each gas is the one written molecule, though some would condense or form dimers, as those of Al and Ga do strongly. Plane-wave PAW DFT, with no zero-point terms. Learned potentials proposed the structures, r²SCAN+rVV10 converged them, and any other method is a single point on those. RPBE has no dispersion term, so can put a state that dispersion binds, as it does a large adsorbed molecule, far too high. This sort missed our check against the temperatures at which chlorosilanes and TiCl₄ begin to etch fluoride powders, which tests only an order. Over 17 cases, the energy of an atom's whole removal from one flat face in r²SCAN+rVV10 put 28 of 38 like pairs (74%) in the measured order, where the mark was 75% and chance gives 50%. Those cases rest on seven slabs, and no other ligand or sort of surface was tested. With two or more ligands on the atom, one search alone can miss a far lower form. "], "members": [{"member": "1", "note": "[Cu's share of the crystal] + CH₄ → CuCl(CH₃) + HCl. Its own record lists a doubt.", "r²SCAN+rVV10": 3.51, "HSE06-D3(BJ)": 3.55, "rev-vdW-DF2": 2.98, "RPBE": 1.95}, {"member": "2", "note": "[Cu's share of the crystal] + 2 CH₄ → Cu(CH₃)₂ + 2 HCl. Its own record lists a doubt.", "r²SCAN+rVV10": 5.15, "HSE06-D3(BJ)": 5.2, "rev-vdW-DF2": 4.47, "RPBE": 3.47}], "agreement": {"margin": 0.03, "all methods but RPBE": {"on_each_member's_sign": {"agree": 2, "disagree": 0}, "on_each_pair's_order": {"agree": 1, "disagree": 0}}, "all methods": {"on_each_member's_sign": {"agree": 2, "disagree": 0}, "on_each_pair's_order": {"agree": 1, "disagree": 0}}, "HSE06-D3(BJ) against r²SCAN+rVV10": {"on_each_member's_sign": {"agree": 2, "disagree": 0}, "on_each_pair's_order": {"agree": 1, "disagree": 0}, "mean_difference": 0.045, "mean_absolute_difference_as_percent_of_the_mean_size": 1.0, "mean_absolute_difference_in_changes_between_members_as_percent_of_their_mean_size": 0.6}, "rev-vdW-DF2 against r²SCAN+rVV10": {"on_each_member's_sign": {"agree": 2, "disagree": 0}, "on_each_pair's_order": {"agree": 1, "disagree": 0}, "mean_difference": -0.605, "mean_absolute_difference_as_percent_of_the_mean_size": 14.0, "mean_absolute_difference_in_changes_between_members_as_percent_of_their_mean_size": 9.1}, "RPBE against r²SCAN+rVV10": {"on_each_member's_sign": {"agree": 2, "disagree": 0}, "on_each_pair's_order": {"agree": 1, "disagree": 0}, "mean_difference": -1.62, "mean_absolute_difference_as_percent_of_the_mean_size": 37.4, "mean_absolute_difference_in_changes_between_members_as_percent_of_their_mean_size": 7.3}}}]}